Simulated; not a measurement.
{"formula": "K2Ni2ZrS4", "space_group": "P-1", "property": "orbital make-up of the electronic states", "method": {"name": "r²SCAN, with Löwdin's projections of the states", "program": "our DFT code", "known_error": "In our tests on 61 crystals, our DFT code and VASP agreed within 0.05 eV on a centre and 1 point on a share nine times in ten, but another choice of orbitals often changes a share by 10 to 60% of itself, and typically moves a centre by 0.1 eV, or by 0.3 for an early metal's d and 0.7 for a metal's p."}, "notes": ["Our DFT code projects the states on free atoms' orbitals, made orthogonal by Löwdin's method, and our own script averages over energy, so counts and shares are approximate.", "A shell's centre is the mean energy of the middle 80% of its filled states, over all its element's atoms, and its marks are the means around their 10% and 90% points. Its count includes its share of the bonds, so a formally empty shell has one too.", "Energies are from the valence-band top, and states are counted down to −12 eV, or −17 for K 3p, Zr 4d and S 3p. A shell may have gaps between its marks, so its centre is a mean and needn't be a level. Weight in a distant band can pull a mark far out, and the centre too.", "The shares of the highest filled and the lowest empty state are means over any states that are degenerate with them. Those within 0.3 eV can differ, since a flatter band nearby can outweigh that state.", "The rest of the states lies in shells that aren't named, such as most elements' outer s, or in no orbital, as between the atoms. Most metals' empty p shells aren't projected on, so their neighbours' counts and shares take in part of that weight.", "The remaining notes are on the crystal's structure and ground state.", "r²SCAN's large moments can open a gap in a chalcogenide or pnictide of Fe, Co or Ni that is really a metal, as FeSe is, though a real gap may also be over twice as wide.", "r²SCAN can choose the wrong magnetic order, or give one to a crystal that really has none."], "structure": {"cell": {"a": 3.722, "b": 7.144, "c": 7.513, "alpha": 108.2, "beta": 90.53, "gamma": 104.95}, "sites": [["K", "2i", 0.1366, 0.2669, 0.5564], ["Ni", "2i", 0.3452, 0.628, 0.0068], ["Zr", "1a", 0, 0, 0], ["S", "2i", 0.18, 0.3934, 0.1759], ["S", "2i", 0.4775, 0.9555, 0.2242]], "relaxed_in": "r²SCAN", "starting_structure": "a calculated one from the Alexandria database"}, "values": {"filled_shells": {"K 3p": {"electrons_per_atom": 6.0, "centre_eV": -14.84, "lower_mark_eV": -15.1, "upper_mark_eV": -14.3}, "Ni 3d": {"electrons_per_atom": 8.7, "centre_eV": -2.1, "lower_mark_eV": -4.4, "upper_mark_eV": -0.7}, "Zr 4d": {"electrons_per_atom": 2.7, "centre_eV": null, "lower_mark_eV": null, "upper_mark_eV": -1.1}, "S 3p": {"electrons_per_atom": 4.9, "centre_eV": -4.08, "lower_mark_eV": -5.7, "upper_mark_eV": -1.5}}, "shares_within_0.3_eV_of_the_valence_band_top_percent": {"Ni 3d": 55, "S 3p": 35, "Zr 4d": 4, "the rest": 5}, "shares_within_0.3_eV_of_the_conduction_band_bottom_percent": {"Ni 3d": 59, "Zr 4d": 19, "S 3p": 15, "the rest": 6}, "shares_of_the_highest_filled_state_percent": {"Ni 3d": 51, "S 3p": 43, "Zr 4d": 1, "the rest": 5}, "shares_of_the_lowest_empty_state_percent": {"Zr 4d": 75, "S 3p": 8, "Ni 3d": 6, "the rest": 11}}, "ground_state": {"method": "r²SCAN", "program": "our DFT code", "energy_above_hull_meV_per_atom": 23, "magnetic_order": "antiferromagnetic"}, "notes_on_the_results": {"notes": ["Part of Zr 4d lies far down, among the s bands, which pull its lower mark down to −10.6 eV, and can pull its centre too, which comes out at −4.21 eV, so neither is given as a value.", "The highest energy at which K 3p holds most of the states is −14.61 eV, with no empty range between that and the next filled states.", "The remaining notes are on the crystal's structure and ground state.", "The crystal's relaxation began in space group C2/m with 9 atoms in the primitive cell, and didn't keep that symmetry.", "Against the structure on which the magnetic orders were first compared, the lowest one's relaxation shifts atoms by up to 0.12 Å."]}, "run_times": {"this_property": ["Our DFT code, r²SCAN single point with density of states (18 atoms, 100 k-points, 648-point k-mesh for the density of states, spin-polarised): 87 s on 16 vCPUs (Intel Xeon)."]}}